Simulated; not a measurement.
{"formula": "LiRhF5", "space_group": "C2/c", "property": "relaxed structure and formation energy", "method": {"name": "r²SCAN", "program": "dft", "known_error": "On oxides and halides in our tests, it missed measured formation enthalpies by 0.07 eV per atom and volumes by 1% on average. Its competing phases and elements may have used any of our builds. Put on one zero, their energies agreed within 0.13 meV per atom in nine of ten, but about one magnetic run in fifty ended in another state."}, "notes": ["The hull is built from a list of measured and predicted phases of these elements, in the same method. Most of those were relaxed by a learned potential and then loosely by DFT, which in a few left the potential's cell as it was.", "In our tests the cohesive energies of 22 transition metals missed by 0.4 eV per atom on average, and a compound carries its elements' errors in proportion.", "A label such as F1 counts that element's sites, in the structure's order.", "The formation energy is relative to bcc Li, fcc Rh and F₂ molecules.", "Our list of phases has no other structure of this formula, so none was compared.", "Its gap is called direct or indirect in the zone of the magnetic cell, which is twice as large as the crystal's primitive cell and folds its bands.", "The calculation leaves out spin–orbit coupling, which is strong on Rh, and can change or remove the moments, and with them the order and any gap.", "r²SCAN can choose the wrong magnetic order, or give one to a crystal that really has none."], "caution": "Some of these results are doubtful; see the notes after them.", "values": {"formation_energy_eV_per_atom": -2.134, "energy_above_hull_meV_per_atom": 18, "cohesive_energy_eV_per_atom": 3.76, "band_gap_eV": 0.66, "gap_is_direct": true, "least_direct_gap_eV": 0.66, "density_g_per_cm3": 3.89, "volume_Å3_per_atom": 12.5, "magnetic_order": "antiferromagnetic", "kind_of_order_is_decided_in_this_method": true, "net_moment_μB_per_formula_unit": 0.0, "dimensions_of_bonding": 3, "is_polar": false, "nearest_neighbours_Å": {"Rh–F": 1.88, "Li–F": 1.9}, "neighbours": {"Li": "7 F (4 at 1.90 to 1.91 and 3 at 2.62 to 2.74 Å)", "Rh": "6 F (2 at 1.88, 2 at 1.89 and 2 at 1.98 Å) [RhF₆ octahedron, angles 83 to 97°]", "F1": "2 Rh at 1.98 Å (139° apart) and 1 Li at 2.62 Å", "F2": "1 Rh at 1.89 Å and 2 Li at 1.91 and 2.74 Å", "F3": "1 Rh at 1.88 Å and 1 Li at 1.90 Å"}, "shortest_distances_of_other_pairs_Å": {"Li–Rh": 3.59, "Rh–Rh": 3.7, "Li–Li": 3.71}, "lowest_mixture_of_other_formulas": [{"formula": "Li2RhF6", "space_group": "P4_2/mnm", "share_of_atoms": 0.429, "formation_energy_eV_per_atom": -2.425, "structure_is_from": "the Materials Project"}, {"formula": "LiRhF6", "space_group": "R-3", "share_of_atoms": 0.381, "formation_energy_eV_per_atom": -2.014, "structure_is_from": "the Materials Project"}, {"formula": "RhF3", "space_group": "R-3c", "share_of_atoms": 0.191, "formation_energy_eV_per_atom": -1.811, "structure_is_from": "the Materials Project"}], "energy_above_that_mixture_meV_per_atom": 18}, "structure": {"cell": {"a": 8.286, "b": 6.382, "c": 7.401, "beta": 116.57}, "sites": [["Li", "4e", 0, 0.4813, 0.25], ["Rh", "4a", 0, 0, 0], ["F", "4e", 0, 0.8913, 0.25], ["F", "8f", 0.0362, 0.2851, 0.4589], ["F", "8f", 0.2493, 0.4544, 0.8597]], "relaxed_in": "r²SCAN", "before_relaxation": {"source": "a calculated one from the Alexandria database", "space_group": "C2/c", "cell": {"a": 7.966, "b": 7.686, "c": 7.525, "beta": 118.69}, "sites": [["Li", "4e", 0, 0.399, 0.25], ["Rh", "4a", 0, 0, 0], ["F", "4e", 0, 0.9103, 0.25], ["F", "8f", 0.0394, 0.2412, 0.459], ["F", "8f", 0.2274, 0.4669, 0.8492]]}}, "notes_on_the_results": {"notes": ["DFT reaches this structure both by itself and after a learned potential has taken the relaxation's first steps. No distortion of lower symmetry was looked for, except any that an order of spins or orbitals brings, so the crystal may be unstable against one.", "The crystal's relaxation moved far from the starting structure.", "Through its 7 F, Li shares edges with 2 Li and 2 Rh, and corners with 4 Rh. Through its 6 F, Rh shares edges with 2 Li, and corners with 4 Li and 2 Rh (Rh–F–Rh 139°).", "Without a U, the gap in r²SCAN of a compound with moments on an open d shell can be several times too narrow."]}, "run_times": {"relaxation_and_ground_state": ["The learned potential PET-MAD, first guess at the structure, which DFT may not use (14 atoms): 12 s on 4 vCPUs (AMD EPYC).", "r²SCAN single point, 8 runs (14 atoms): from 9 s (72 k-points, spin-polarised, light settings) to 24 s (96 k-points, spin-polarised, light settings) on 4 vCPUs, summing to 2.4 min.", "r²SCAN single point, 17 runs (spin-polarised): from 3 s (28 atoms, 36 k-points, light settings) to 19 s (28 atoms, 48 k-points, light settings) on 16 vCPUs, summing to 3.0 min.", "r²SCAN relaxation, 5 runs (spin-polarised): from 7 s (14 atoms, 63 k-points, 2 steps) to 46 s (28 atoms, 48 k-points, 12 steps) on 16 vCPUs, summing to 1.8 min.", "r²SCAN single point with band energies, 2 runs (28 atoms, 120 k-points, spin-polarised): 13 s (bands at 38 k-points) and 45 s (bands at 129 k-points) on 16 vCPUs.", "Together these used 1.7 vCPU-hours."]}}